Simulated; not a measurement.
{"formula": "Nb8Ga", "space_group": "Fmmm", "property": "optical response and colour of a metal", "method": {"name": "r²SCAN", "program": "dft", "known_error": "In our tests on 21 metals, its reflectance near 633 nm missed the measured one by 4 percentage points in the median, but by 19 to 28 in copper, TiN and AuAl₂, and in an earlier test by 38 in VN."}, "notes": ["The spectrum is that of independent particles, without local fields or spin–orbit coupling. The free electrons' damping isn't calculated, but taken as 0.1 eV. The transitions between bands are smeared by 0.1 eV, and their lifetimes, which would smooth peaks and dips, are left out.", "A reflectance is a flat surface's at normal incidence, and the colour is that of its mirror reflection in daylight. They and ε are means over polarisations. The film is free-standing and has that mean ε, and the sunlight is AM1.5G. The sphere is far smaller than the wavelength, and a value for a range is a mean over photon energy. The dip is the lowest clear local minimum from 390 to 750 nm, and its place is only rough.", "The lowest plasmon is taken as the first energy at which ε₁ rises through zero with an ε₂ under 2, or under 5 if that zero is sharp. The strongest peak of energy loss can lie far higher. Over 8 eV ε₁ often grazes zero, so the plasmon can be many eV wide, and another zero could have counted. Its energy hasn't been tested against measurement."], "values": {"unscreened_plasma_energy_of_free_electrons_eV": 3.74, "least_unscreened_plasma_energy_over_polarisations_eV": 3.23, "polarisation_of_plasmon_and_onset": "along b", "lowest_plasmon_eV": 13.72, "interband_onset_eV": null, "reflectance_percent": {"450 nm": 54, "550 nm": 61, "633 nm": 67, "650 nm": 68}, "permittivity_at_633_nm": {"ε1": -12, "ε2": 24}, "dip_in_reflectance": {"wavelength_nm": 390, "reflectance_percent": 49}, "interband_ε2": {"0.5 eV": 172, "0.75 eV": 113, "1 eV": 78, "1.25 eV": 54, "1.5 eV": 38, "2 eV": 23, "3 eV": 15, "5 eV": 15}, "plasmonic_quality_−ε1/ε2_at_633_nm": 0.48, "colour_CIELAB": {"L*": 83, "a*": 2, "b*": 7, "C*": 8}, "sunlight_absorbed_by_an_opaque_piece_percent": 31, "daylight_through_a_10_nm_film_percent": 21, "width_of_hyperbolic_range_eV": 0.0, "absorption_of_a_small_sphere_in_water_um2_per_um3": {"400 to 700 nm": 14, "700 to 1350 nm": 2.8}, "mean_interband_ε2_from_800_to_2500_nm": 85}, "structure": {"cell": {"a": 4.608, "b": 9.84, "c": 14.074}, "sites": [["Nb", "8h", 0, 0.3296, 0], ["Nb", "8i", 0, 0, 0.3381], ["Nb", "16m", 0, 0.1649, 0.1658], ["Ga", "4a", 0, 0, 0]], "relaxed_in": "r²SCAN", "starting_structure": "a calculated one from the Alexandria database"}, "ground_state": {"method": "r²SCAN", "program": "dft", "energy_above_hull_meV_per_atom": 67, "magnetic_order": "none"}, "notes_on_the_results": {"notes": ["The free electrons' plasma energy is 3.74 eV (4.0 along a, 4.0 along b and 3.2 along c). The plasmon is given for light polarised along b, where the crystal conducts best. That polarisation's ε₁ first rises through zero at 3.42 eV, but with an ε₂ of 16 that is too damped to count as a plasmon. The lowest zero that is sharp, or has little loss, is the plasmon at 13.72 eV.", "Up to 8 eV, the mean ε₂ of the transitions between bands has a local peak of 19 at 4.3 eV. For light polarised along b, the ε₂ of the transitions between bands is already over 1 at 0.3 eV, the lowest energy that is looked at, so no onset is given. A clear window, in which it stays under 1 just above the plasmon, is looked for only where the plasmon lies under 5 eV.", "At 633 nm, depending on the polarisation, it reflects 67% along a, 65% along b and 69% along c, a contrast of 4 points.", "The absorption of a small sphere of it in water has no strong, clear peak between 0.5 and 5 eV, but rises to 33 μm² per μm³ by 5 eV. The sphere's plasmon needs ε₁ near −3.5 and a small ε₂.", "From 2.96 eV to 3.59 eV, ε₁ is negative for one polarisation and positive for another, and that is the widest of several such stretches. But to count as hyperbolic it has to be larger in size than ε₂ in both, and no such range is 0.05 eV wide. Within that stretch it comes nearest at 3.02 eV, where ε is 0.27 + 17i along a, −0.68 + 16i along b and 0.71 + 14i along c."]}, "run_times": {"this_property": ["r²SCAN single point with independent-particle optics (9 atoms, 375 k-points, 148 bands, k·p interpolation between the k-points): 93 s on 4 vCPUs (AMD EPYC)."]}}